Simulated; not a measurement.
{"formula": "LaMg2H7", "space_group": "P4_12_12", "property": "infrared spectrum", "method": {"name": "r²SCAN, from the harmonic vibrations at Γ and the Born charges", "program": "dft", "known_error": "In our tests of r²SCAN on 200 measured infrared and Raman lines of 41 crystals, half of the frequencies were within 1.6% and nine in ten within 7%, soft ones worst, but no intensity was compared with a measurement."}, "notes": ["By symmetry, the optical modes are 14A1 + 16B1 + 14B2, seen in Raman spectra alone; 15A2, seen in infrared spectra alone; and 29E, seen in both Raman and infrared spectra.", "Only a few kinds of bond are examined in naming a mode's motion, so it may also stretch others.", "The lines are at their harmonic, transverse frequencies. Stability away from Γ wasn't calculated. Intensities are areas, averaged over directions and for a mole of the formula as it's written. A relative one has the largest as 100, and is null where symmetry forbids the line. Brackets give the direction of the field that is absorbed. Only the main shares of the kinetic energy are given.", "The remaining notes are on the crystal's structure and ground state.", "The gap in r²SCAN is typically 20 to 30% too narrow, by our tests."], "values": {"infrared_active_lines": 44, "strongest_line_cm-1": 694, "its_intensity_km_per_mol": 4466, "total_intensity_km_per_mol": 25654, "highest_polar_longitudinal_frequency_cm-1": 1324, "lines": [{"frequency_cm-1": 90, "symmetry": "A1", "relative_intensity": null, "raman_active": true, "kinetic_energy": "La 91%"}, {"frequency_cm-1": 90, "symmetry": "B1", "relative_intensity": null, "raman_active": true, "kinetic_energy": "La 86%"}, {"frequency_cm-1": 110, "symmetry": "A2 (∥ c)", "relative_intensity": 0, "raman_active": false, "kinetic_energy": "La 82%, Mg 17%"}, {"frequency_cm-1": 114, "symmetry": "B2", "relative_intensity": null, "raman_active": true, "kinetic_energy": "La 81%, Mg 17%"}, {"frequency_cm-1": 118, "symmetry": "E (⊥ c)", "relative_intensity": 0, "raman_active": true, "kinetic_energy": "La 94%"}, {"frequency_cm-1": 132, "symmetry": "B1", "relative_intensity": null, "raman_active": true, "kinetic_energy": "Mg 79%"}, {"frequency_cm-1": 135, "symmetry": "A2 (∥ c)", "relative_intensity": 0, "raman_active": false, "kinetic_energy": "Mg 72%, La 25%"}, {"frequency_cm-1": 136, "symmetry": "E (⊥ c)", "relative_intensity": 0, "raman_active": true, "kinetic_energy": "La 93%"}, {"frequency_cm-1": 140, "symmetry": "B1", "relative_intensity": null, "raman_active": true, "kinetic_energy": "La 96%"}, {"frequency_cm-1": 166, "symmetry": "E (⊥ c)", "relative_intensity": 0, "raman_active": true, "kinetic_energy": "Mg 95%"}, {"frequency_cm-1": 174, "symmetry": "A1", "relative_intensity": null, "raman_active": true, "kinetic_energy": "Mg 92%"}, {"frequency_cm-1": 174, "symmetry": "E (⊥ c)", "relative_intensity": 0, "raman_active": true, "kinetic_energy": "Mg 77%, La 22%"}, {"frequency_cm-1": 177, "symmetry": "A1", "relative_intensity": null, "raman_active": true, "kinetic_energy": "Mg 98%"}, {"frequency_cm-1": 183, "symmetry": "B1", "relative_intensity": null, "raman_active": true, "kinetic_energy": "Mg 92%"}, {"frequency_cm-1": 221, "symmetry": "E (⊥ c)", "relative_intensity": 0, "raman_active": true, "kinetic_energy": "Mg 95%"}, {"frequency_cm-1": 231, "symmetry": "B1", "relative_intensity": null, "raman_active": true, "kinetic_energy": "Mg 97%"}, {"frequency_cm-1": 241, "symmetry": "B2", "relative_intensity": null, "raman_active": true, "kinetic_energy": "Mg 85%"}, {"frequency_cm-1": 243, "symmetry": "A2 (∥ c)", "relative_intensity": 0, "raman_active": false, "kinetic_energy": "Mg 79%, La 17%"}, {"frequency_cm-1": 248, "symmetry": "E (⊥ c)", "relative_intensity": 0, "raman_active": true, "kinetic_energy": "Mg 92%"}, {"frequency_cm-1": 260, "symmetry": "B2", "relative_intensity": null, "raman_active": true, "kinetic_energy": "Mg 94%"}, {"frequency_cm-1": 266, "symmetry": "E (⊥ c)", "relative_intensity": 0, "raman_active": true, "kinetic_energy": "Mg 92%"}, {"frequency_cm-1": 267, "symmetry": "A2 (∥ c)", "relative_intensity": 0, "raman_active": false, "kinetic_energy": "Mg 96%"}, {"frequency_cm-1": 284, "symmetry": "A1", "relative_intensity": null, "raman_active": true, "kinetic_energy": "Mg 97%"}, {"frequency_cm-1": 298, "symmetry": "E (⊥ c)", "relative_intensity": 0, "raman_active": true, "kinetic_energy": "Mg 98%"}, {"frequency_cm-1": 345, "symmetry": "B2", "relative_intensity": null, "raman_active": true, "kinetic_energy": "Mg 98%"}, {"frequency_cm-1": 410, "symmetry": "B1", "relative_intensity": null, "raman_active": true, "kinetic_energy": "H 88%"}, {"frequency_cm-1": 450, "symmetry": "A2 (∥ c)", "relative_intensity": 62, "raman_active": false, "kinetic_energy": "H 97%"}, {"frequency_cm-1": 536, "symmetry": "A1", "relative_intensity": null, "raman_active": true, "kinetic_energy": "H 99%", "motion": "stretches Mg–H"}, {"frequency_cm-1": 538, "symmetry": "E (⊥ c)", "relative_intensity": 72, "raman_active": true, "kinetic_energy": "H 98%"}, {"frequency_cm-1": 592, "symmetry": "B1", "relative_intensity": null, "raman_active": true, "kinetic_energy": "H 99%", "motion": "stretches Mg–H"}, {"frequency_cm-1": 599, "symmetry": "E (⊥ c)", "relative_intensity": 58, "raman_active": true, "kinetic_energy": "H 98%"}, {"frequency_cm-1": 615, "symmetry": "A1", "relative_intensity": null, "raman_active": true, "kinetic_energy": "H 97%"}, {"frequency_cm-1": 638, "symmetry": "A2 (∥ c)", "relative_intensity": 34, "raman_active": false, "kinetic_energy": "H 97%"}, {"frequency_cm-1": 668, "symmetry": "A2 (∥ c)", "relative_intensity": 8, "raman_active": false, "kinetic_energy": "H 99%", "motion": "stretches Mg–H"}, {"frequency_cm-1": 674, "symmetry": "E (⊥ c)", "relative_intensity": 1, "raman_active": true, "kinetic_energy": "H 98%"}, {"frequency_cm-1": 694, "symmetry": "E (⊥ c)", "relative_intensity": 100, "raman_active": true, "kinetic_energy": "H 98%", "motion": "stretches Mg–H"}, {"frequency_cm-1": 696, "symmetry": "B2", "relative_intensity": null, "raman_active": true, "kinetic_energy": "H 98%"}, {"frequency_cm-1": 720, "symmetry": "B1", "relative_intensity": null, "raman_active": true, "kinetic_energy": "H 99%", "motion": "stretches Mg–H"}, {"frequency_cm-1": 743, "symmetry": "E (⊥ c)", "relative_intensity": 9, "raman_active": true, "kinetic_energy": "H 99%"}, {"frequency_cm-1": 749, "symmetry": "B2", "relative_intensity": null, "raman_active": true, "kinetic_energy": "H 99%"}, {"frequency_cm-1": 764, "symmetry": "A1", "relative_intensity": null, "raman_active": true, "kinetic_energy": "H 100%"}, {"frequency_cm-1": 776, "symmetry": "E (⊥ c)", "relative_intensity": 35, "raman_active": true, "kinetic_energy": "H 99%", "motion": "stretches Mg–H"}, {"frequency_cm-1": 802, "symmetry": "B1", "relative_intensity": null, "raman_active": true, "kinetic_energy": "H 100%", "motion": "stretches Mg–H"}, {"frequency_cm-1": 811, "symmetry": "B2", "relative_intensity": null, "raman_active": true, "kinetic_energy": "H 99%", "motion": "stretches Mg–H"}, {"frequency_cm-1": 813, "symmetry": "A2 (∥ c)", "relative_intensity": 29, "raman_active": false, "kinetic_energy": "H 98%"}, {"frequency_cm-1": 823, "symmetry": "E (⊥ c)", "relative_intensity": 44, "raman_active": true, "kinetic_energy": "H 99%", "motion": "stretches Mg–H"}, {"frequency_cm-1": 838, "symmetry": "A2 (∥ c)", "relative_intensity": 14, "raman_active": false, "kinetic_energy": "H 98%"}, {"frequency_cm-1": 846, "symmetry": "A1", "relative_intensity": null, "raman_active": true, "kinetic_energy": "H 100%"}, {"frequency_cm-1": 876, "symmetry": "E (⊥ c)", "relative_intensity": 10, "raman_active": true, "kinetic_energy": "H 99%", "motion": "stretches Mg–H"}, {"frequency_cm-1": 888, "symmetry": "A2 (∥ c)", "relative_intensity": 38, "raman_active": false, "kinetic_energy": "H 99%", "motion": "stretches Mg–H"}, {"frequency_cm-1": 914, "symmetry": "E (⊥ c)", "relative_intensity": 4, "raman_active": true, "kinetic_energy": "H 100%"}, {"frequency_cm-1": 935, "symmetry": "B1", "relative_intensity": null, "raman_active": true, "kinetic_energy": "H 100%"}, {"frequency_cm-1": 945, "symmetry": "A1", "relative_intensity": null, "raman_active": true, "kinetic_energy": "H 100%"}, {"frequency_cm-1": 955, "symmetry": "E (⊥ c)", "relative_intensity": 3, "raman_active": true, "kinetic_energy": "H 100%"}, {"frequency_cm-1": 966, "symmetry": "B2", "relative_intensity": null, "raman_active": true, "kinetic_energy": "H 99%", "motion": "stretches Mg–H"}, {"frequency_cm-1": 974, "symmetry": "A2 (∥ c)", "relative_intensity": 1, "raman_active": false, "kinetic_energy": "H 100%", "motion": "stretches Mg–H"}, {"frequency_cm-1": 984, "symmetry": "E (⊥ c)", "relative_intensity": 21, "raman_active": true, "kinetic_energy": "H 99%", "motion": "stretches Mg–H"}, {"frequency_cm-1": 988, "symmetry": "B1", "relative_intensity": null, "raman_active": true, "kinetic_energy": "H 100%"}, {"frequency_cm-1": 993, "symmetry": "B2", "relative_intensity": null, "raman_active": true, "kinetic_energy": "H 99%"}, {"frequency_cm-1": 1007, "symmetry": "A1", "relative_intensity": null, "raman_active": true, "kinetic_energy": "H 99%", "motion": "stretches Mg–H"}, {"frequency_cm-1": 1016, "symmetry": "E (⊥ c)", "relative_intensity": 7, "raman_active": true, "kinetic_energy": "H 100%", "motion": "stretches Mg–H"}, {"frequency_cm-1": 1024, "symmetry": "B2", "relative_intensity": null, "raman_active": true, "kinetic_energy": "H 99%", "motion": "stretches Mg–H"}, {"frequency_cm-1": 1036, "symmetry": "E (⊥ c)", "relative_intensity": 0, "raman_active": true, "kinetic_energy": "H 100%"}, {"frequency_cm-1": 1045, "symmetry": "B1", "relative_intensity": null, "raman_active": true, "kinetic_energy": "H 100%", "motion": "stretches Mg–H"}, {"frequency_cm-1": 1053, "symmetry": "A1", "relative_intensity": null, "raman_active": true, "kinetic_energy": "H 100%"}, {"frequency_cm-1": 1058, "symmetry": "A2 (∥ c)", "relative_intensity": 2, "raman_active": false, "kinetic_energy": "H 100%"}, {"frequency_cm-1": 1090, "symmetry": "E (⊥ c)", "relative_intensity": 0, "raman_active": true, "kinetic_energy": "H 99%", "motion": "stretches Mg–H"}, {"frequency_cm-1": 1092, "symmetry": "B1", "relative_intensity": null, "raman_active": true, "kinetic_energy": "H 99%", "motion": "stretches Mg–H"}, {"frequency_cm-1": 1096, "symmetry": "E (⊥ c)", "relative_intensity": 3, "raman_active": true, "kinetic_energy": "H 100%", "motion": "stretches Mg–H"}, {"frequency_cm-1": 1106, "symmetry": "A1", "relative_intensity": null, "raman_active": true, "kinetic_energy": "H 99%", "motion": "stretches Mg–H"}, {"frequency_cm-1": 1116, "symmetry": "B2", "relative_intensity": null, "raman_active": true, "kinetic_energy": "H 100%"}, {"frequency_cm-1": 1128, "symmetry": "E (⊥ c)", "relative_intensity": 0, "raman_active": true, "kinetic_energy": "H 99%", "motion": "stretches Mg–H"}, {"frequency_cm-1": 1167, "symmetry": "E (⊥ c)", "relative_intensity": 0, "raman_active": true, "kinetic_energy": "H 100%", "motion": "stretches Mg–H"}, {"frequency_cm-1": 1175, "symmetry": "B1", "relative_intensity": null, "raman_active": true, "kinetic_energy": "H 99%", "motion": "stretches Mg–H"}, {"frequency_cm-1": 1177, "symmetry": "B2", "relative_intensity": null, "raman_active": true, "kinetic_energy": "H 100%", "motion": "stretches Mg–H"}, {"frequency_cm-1": 1181, "symmetry": "A2 (∥ c)", "relative_intensity": 2, "raman_active": false, "kinetic_energy": "H 100%", "motion": "stretches Mg–H"}, {"frequency_cm-1": 1200, "symmetry": "A1", "relative_intensity": null, "raman_active": true, "kinetic_energy": "H 100%", "motion": "stretches Mg–H"}, {"frequency_cm-1": 1213, "symmetry": "B1", "relative_intensity": null, "raman_active": true, "kinetic_energy": "H 100%", "motion": "stretches Mg–H"}, {"frequency_cm-1": 1222, "symmetry": "B2", "relative_intensity": null, "raman_active": true, "kinetic_energy": "H 100%"}, {"frequency_cm-1": 1240, "symmetry": "E (⊥ c)", "relative_intensity": 0, "raman_active": true, "kinetic_energy": "H 100%", "motion": "stretches Mg–H"}, {"frequency_cm-1": 1244, "symmetry": "E (⊥ c)", "relative_intensity": 3, "raman_active": true, "kinetic_energy": "H 99%", "motion": "stretches Mg–H"}, {"frequency_cm-1": 1254, "symmetry": "A2 (∥ c)", "relative_intensity": 0, "raman_active": false, "kinetic_energy": "H 100%", "motion": "stretches Mg–H"}, {"frequency_cm-1": 1262, "symmetry": "B2", "relative_intensity": null, "raman_active": true, "kinetic_energy": "H 100%", "motion": "stretches Mg–H"}, {"frequency_cm-1": 1264, "symmetry": "E (⊥ c)", "relative_intensity": 4, "raman_active": true, "kinetic_energy": "H 99%", "motion": "stretches Mg–H"}, {"frequency_cm-1": 1296, "symmetry": "A2 (∥ c)", "relative_intensity": 2, "raman_active": false, "kinetic_energy": "H 100%", "motion": "stretches Mg–H"}, {"frequency_cm-1": 1305, "symmetry": "A1", "relative_intensity": null, "raman_active": true, "kinetic_energy": "H 100%", "motion": "stretches Mg–H"}, {"frequency_cm-1": 1308, "symmetry": "B1", "relative_intensity": null, "raman_active": true, "kinetic_energy": "H 100%", "motion": "stretches Mg–H"}, {"frequency_cm-1": 1320, "symmetry": "E (⊥ c)", "relative_intensity": 1, "raman_active": true, "kinetic_energy": "H 100%", "motion": "stretches Mg–H"}]}, "structure": {"cell": {"a": 6.334, "c": 9.542}, "sites": [["La", "4a", 0.2285, 0.2285, 0], ["Mg", "8b", 0.023, 0.7375, 0.8993], ["H", "4a", 0.7404, 0.7404, 0], ["H", "8b", 0.0337, 0.9684, 0.3793], ["H", "8b", 0.0635, 0.434, 0.8229], ["H", "8b", 0.1655, 0.699, 0.5059]], "relaxed_in": "r²SCAN", "starting_structure": "a calculated one from the Materials Project"}, "ground_state": {"method": "r²SCAN", "program": "dft", "energy_above_hull_meV_per_atom": 0, "magnetic_order": "none"}, "notes_on_the_results": {"notes": ["The Born charges, as means over directions and each element's atoms, are 3.40 for La, 2.07 for Mg and −1.08 for H. A line's dipole needn't follow from the mean Born charges, since their principal values run from −1.39 to −0.77 for H."]}, "run_times": {"this_property": ["r²SCAN DFPT Γ-point phonons, permittivity and Born charges with their ground state (40 atoms, 36 k-points, further k-points of its own for the field's response): 85 s on 16 vCPUs (AMD EPYC)."]}}